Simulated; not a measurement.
{"formula": "VWMo", "space_group": "Amm2", "property": "optical response and colour of a metal", "method": {"name": "r²SCAN", "program": "dft", "known_error": "In our tests on 21 metals, its reflectance near 633 nm missed the measured one by 4 percentage points in the median, but by 19 to 28 in copper, TiN and AuAl₂, and in an earlier test by 38 in VN."}, "notes": ["The spectrum is that of independent particles, without local fields or spin–orbit coupling. The free electrons' damping isn't calculated, but taken as 0.1 eV. The transitions between bands are smeared by 0.1 eV, and their lifetimes, which would smooth peaks and dips, are left out.", "A reflectance is a flat surface's at normal incidence, and the colour is that of its mirror reflection in daylight. They and ε are means over polarisations. The film is free-standing and has that mean ε, and the sunlight is AM1.5G. The sphere is far smaller than the wavelength, and a value for a range is a mean over photon energy.", "The lowest plasmon is taken as the first energy at which ε₁ rises through zero with an ε₂ under 2, or under 5 if that zero is sharp. The strongest peak of energy loss can lie far higher. Over 8 eV ε₁ often grazes zero, so the plasmon can be many eV wide, and another zero could have counted. Its energy hasn't been tested against measurement."], "caution": "The crystal's structure or ground state is in some doubt; see the notes after the results.", "values": {"unscreened_plasma_energy_of_free_electrons_eV": 6.37, "least_unscreened_plasma_energy_over_polarisations_eV": 5.91, "polarisation_of_plasmon_and_onset": "along a", "lowest_plasmon_eV": 10.96, "interband_onset_eV": null, "reflectance_percent": {"450 nm": 56, "550 nm": 57, "633 nm": 59, "650 nm": 60}, "permittivity_at_633_nm": {"ε1": -1.3, "ε2": 27}, "interband_ε2": {"0.5 eV": 79, "0.75 eV": 49, "1 eV": 40, "1.25 eV": 38, "1.5 eV": 32, "2 eV": 26, "3 eV": 21, "5 eV": 20}, "plasmonic_quality_−ε1/ε2_at_633_nm": 0.05, "colour_CIELAB": {"L*": 80, "a*": 0, "b*": 1, "C*": 1}, "sunlight_absorbed_by_an_opaque_piece_percent": 35, "daylight_through_a_10_nm_film_percent": 16, "width_of_hyperbolic_range_eV": 0.0, "absorption_of_a_small_sphere_in_water_um2_per_um3": {"400 to 700 nm": 11, "700 to 1350 nm": 3.9}, "mean_interband_ε2_from_800_to_2500_nm": 45}, "structure": {"cell": {"a": 4.399, "b": 4.373, "c": 9.293}, "sites": [["V", "2a", 0, 0, 0], ["V", "2b", 0.5, 0, 0.1646], ["W", "2a", 0, 0, 0.3297], ["W", "2b", 0.5, 0, 0.4978], ["Mo", "2a", 0, 0, 0.6642], ["Mo", "2b", 0.5, 0, 0.8323]], "relaxed_in": "r²SCAN", "starting_structure": "a calculated one from the Alexandria database"}, "ground_state": {"method": "r²SCAN", "program": "dft", "energy_above_hull_meV_per_atom": 10, "magnetic_order": "none"}, "notes_on_the_results": {"notes": ["The free electrons' plasma energy is 6.37 eV (6.6 along a, 6.5 along b and 5.9 along c). The plasmon is given for light polarised along a, where the crystal conducts best. That polarisation's ε₁ first rises through zero at 1.99 eV, but with an ε₂ of 25 that is too damped to count as a plasmon. The lowest zero that is sharp, or has little loss, is the plasmon at 10.96 eV.", "Up to 8 eV, the mean ε₂ of the transitions between bands has a local peak of 26 at 4.3 eV. For light polarised along a, the ε₂ of the transitions between bands is already over 1 at 0.3 eV, the lowest energy that is looked at, so no onset is given. A clear window, in which it stays under 1 just above the plasmon, is looked for only where the plasmon lies under 5 eV.", "At 633 nm, depending on the polarisation, it reflects 58% along a, 59% along b and 60% along c, a contrast of 2 points.", "The absorption of a small sphere of it in water has no strong, clear peak between 0.5 and 5 eV, but rises to 24 μm² per μm³ by 5 eV. The sphere's plasmon needs ε₁ near −3.5 and a small ε₂.", "From 1.99 eV to 2.25 eV, ε₁ is negative for one polarisation and positive for another, and that is the widest of several such stretches. But to count as hyperbolic it has to be larger in size than ε₂ in both, and no such range is 0.05 eV wide. Within that stretch it comes nearest at 2.11 eV, where ε is 1.2 + 25i along a, 0.59 + 27i along b and −1.3 + 26i along c.", "The remaining notes are on the crystal's structure and ground state.", "Another structure of this formula, one from OQMD in space group I4mm, lies 10 meV per atom below the crystal."]}, "run_times": {"this_property": ["r²SCAN single point with independent-particle optics (6 atoms, 720 k-points, 360-point k-mesh for the optics, 101 bands, k·p interpolation between the k-points): 2.0 min on 4 vCPUs (Intel Xeon)."]}}